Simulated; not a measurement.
{"formula": "Pr2Y2BBr5", "space_group": "C2/m", "property": "band gap", "method": {"name": "HSE06, without phonons or spin–orbit coupling", "program": "our DFT code", "known_error": "In our tests HSE06 closed several narrow gaps, of up to 0.3 eV, and an optical one of 0.75 eV. A zero can also be false where the real crystal has a lower symmetry."}, "notes": ["The calculation keeps the crystal's symmetry, so it could miss a gap that needs orbitals or charges to order, or atoms to pair.", "The remaining notes are on the crystal's structure and ground state.", "Pr is calculated as trivalent, with its 4f electrons held in the core, so their moment and levels are left out. Its PAW file is pslibrary's, regenerated with an added f projector that was set by agreement with VASP."], "values": {"band_gap_eV": 0.0}, "structure": {"cell": {"a": 17.871, "b": 3.991, "c": 8.463, "beta": 104.69}, "sites": [["Pr", "4i", 0.5026, 0, 0.2176], ["Y", "4i", 0.1455, 0, 0.0749], ["B", "2a", 0, 0, 0], ["Br", "2c", 0, 0, 0.5], ["Br", "4i", 0.3255, 0, 0.1567], ["Br", "4i", 0.3223, 0, 0.672]], "relaxed_in": "r²SCAN+rVV10", "starting_structure": "a calculated one from the Open Quantum Materials Database"}, "ground_state": {"method": "r²SCAN+rVV10", "program": "our DFT code", "energy_above_hull_meV_per_atom": 14, "band_gap_eV": 0.0, "magnetic_order_without_4f_moments": "none"}, "run_times": {"this_property": ["Our DFT code, HSE06 single point with band energies (10 atoms, 80 k-points, bands at 9 k-points): 21 min on 16 vCPUs (Intel Xeon)."]}}